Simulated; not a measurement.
{"what": "Modifying a surface, as before an etch: added Br, on bare 4H-SiC(11-20)", "coverage": "16 Br atoms in the cell, which is 14.9 per nm², or 8 for each (1×1) cell of the unreconstructed face", "series": "The coverage changes, through 2, 4, 8, 12, 16 and 20 in the cell.", "method": "Plane-wave PAW DFT in our DFT code, with a smooth cutoff centred on 570 eV, a Γ-centred 3×3 mesh, a dipole correction, and Gaussian smearing of 0.02 eV, extrapolated to zero. Slabs and gases were relaxed in r²SCAN+rVV10. RPBE, rev-vdW-DF2 and HSE06 are single points on the r²SCAN+rVV10 structures and lattice, and of those only rev-vdW-DF2 has dispersion. The cell keeps the untreated lattice, so a modified layer can be strained. Energies have no zero-point, thermal or spin–orbit terms, and none is a barrier. Each slab's energy had a search for lower electronic states, spin-polarised ones included (a lighter one in HSE06). Each gas is the lowest of a few shapes, in each functional's own lowest spin, which needn't be the measured ground state.", "starting_surface": "C₅₆Si₅₆, over 107.2 Å². The slab was cut from the bulk crystal, with 7 atomic layers and a bare, relaxed back. The lowest 3 are held. The best arrangements from annealing with the learned potential PET-MAD-S were at most 0.01 eV lower in DFT.", "search": "Basin hopping with short anneals, on the learned potentials PET-MAD-XS and PET-MAD-S (1.6), which have no spin, tried 16,949 structures, with the added atoms on the surface, in its bonds and beneath it. From the lowest, 200 more were tried on another learned potential. In at least one round the lowest there didn't count, as part of its layer had come off or stood too high. The lowest structures at a neighbouring coverage (after a further search) and with other added elements were also tried here, first on a learned potential. The structure shown was missed by this coverage's own search, and made from the lowest with another element in the added one's place. The surface's own atoms could move, but none was added or lost. A structure didn't count if a molecule had come off, if two like added atoms had bonded, if one lay among the held atoms, or if it stood over 6 Å above the starting top. DFT calculated 24 of them and relaxed 10, with PET-MAD-S choosing the optimiser's steps. DFT ranked them without spin, apart from the few that had a search for lower states, and then tried 11 of the others again with spin. The lowest in this cell needn't be the real surface's form, nor one that it can reach.", "known_errors": "This kind's check against measurements passed for structures, and missed for energies and levels. In r²SCAN+rVV10, 25 bond lengths of adatoms on metals, Si and Ge were off by a mean 1.3% (0.03 Å), and the commonest site was right in all 30 layers, though for I on Ni(100) the lowest structure was a rebuilt one, and not the measured overlayer. It overbound H, O, Cl and I on metals by a mean 12% of the bond to the free atom (0.41 eV in 14 cases, against a mark of 8%), and by 28% in the four with a halogen. On those 14, rev-vdW-DF2 erred by 12% and RPBE by 5%. They take the lowest calculated coverage, which can be below the measured one. In r²SCAN+rVV10, eight changes of a work function, ionisation energy or electron affinity were off by a mean 38% (0.51 eV, against a mark of 25%), and 11 of 12 measured signs were right. The largest error was 87% (2.6 eV), for O on diamond, where the search found a rebuilt layer that the real surface needn't have. No binding energy was checked on a semiconductor. Against nine measured enthalpies of reactions among main-group gases, the bare electronic energies were off by a mean 2% (0.16 eV) in r²SCAN+rVV10, 8% in RPBE, 5% in rev-vdW-DF2 and 2% in HSE06. Against four of tungsten's fluorides, which also lack spin–orbit coupling, r²SCAN+rVV10 overbound by a mean 7% (0.9 eV). Removal energies haven't been checked against measurements, and aren't etch rates. They can jump by several eV between coverages, with how well the hole heals. Of about 1,600 whose remaining atoms another calculation also reached, a fifth were over 10% lower with the rest in its lowest known form. RPBE's removal energies can be far below the others'. In one test each on Si, TiN and HfO₂, relaxing the slabs in RPBE at its own volume raised them by 1, 5 and 19% (up to 0.65 eV), which closed under a fifth of that difference. A second search, twice as hard and from another seed, ended over 0.05 eV a cell above or below the first in 3 of 78 plain overlayers, and in 33 of 76 rebuilt layers. Those 33 differed by a median 3% of the mean reaction energy (0.04 eV), and four by over 10%. On the same structures and one k-point, VASP differed from our DFT code by a mean 0.7% in both 173 reaction energies (0.01 eV) and 100 removal energies (0.03 eV). Lower structures can still have been missed. A rebuilt layer's shift of levels depends on the structure that its search ended in, which all the methods share. In 76 such layers a second search moved it by a mean 22% (0.24 eV) in r²SCAN+rVV10, and by up to 2 eV, with a change of sign. It moved 78 plain overlayers' shifts by a mean 4%, and seven of those by 0.05 to 0.5 eV.", "lowest_structure_in_r²SCAN+rVV10": "Back bonds broken in the cell: 12. Added atoms that lie beneath a neighbour: 0. Atoms other than H, N, O, S and halogens that lie over 1.2 Å from the starting places that they best match: 4 C (up to 4.7 Å; 2 lifted by over 1.5 Å, and at most 2.5) and 2 Si (up to 5.0 Å; 2 lifted by over 1.5 Å, and at most 4.5). New bonds among the surface's own atoms: 4 C–C.", "reaction_energies_eV (negative is downhill)": [{"reaction": "1/2 Br₂(g) → Br(surface)", "mean_from_the_starting_surface": {"r²SCAN+rVV10": -1.32, "RPBE": -0.75, "rev-vdW-DF2": -1.18, "HSE06": -1.04}, "methods_on_its_sign": "they agree", "mean_from_12_to_16_in_the_cell": {"r²SCAN+rVV10": -0.79, "RPBE": 0.0, "rev-vdW-DF2": -0.61, "HSE06": -0.51}}, {"reaction": "Br(g) → Br(surface)", "mean_from_the_starting_surface": {"r²SCAN+rVV10": -2.48, "RPBE": -1.87, "rev-vdW-DF2": -2.42, "HSE06": -2.18}, "methods_on_its_sign": "they agree"}, {"reaction": "HBr(g) → Br(surface) + 1/2 H₂(g)", "mean_from_the_starting_surface": {"r²SCAN+rVV10": -0.79, "RPBE": -0.27, "rev-vdW-DF2": -0.74, "HSE06": -0.5}, "methods_on_its_sign": "they agree"}], "taking_off_an_atom": {"about": "The energy to take one atom of the surface into the gas, alone or with ligands from within 5 Å. PET-MAD-S ranked up to 12 unlike atoms that have enough within that reach, mostly with only their own and the nearest others, and DFT relaxed what the easiest of those left behind. That had no further search, so each value is an upper bound on its reaction's energy in this cell. A lone atom was taken from a modified site. Bonds and moves are net changes, since a like atom can drop into the hole. Only these products were tried.", "from_this_surface": [{"leaves_as": "SiBr₃(g)", "its_unpaired_electrons_in_r²SCAN+rVV10": 1, "energy_eV": {"r²SCAN+rVV10": 4.36, "RPBE": 2.88, "rev-vdW-DF2": 4.16, "HSE06": 3.83}, "methods_on_the_sign": "they agree", "bonds_cut": {"C–Si": 1}, "its_ligands": "It had 3 of its 3 ligands already.", "atoms_tried": 2, "largest_move_of_the_rest_Å": 2.46, "with_the_rest_in_its_lowest_known_form": {"about": "Another calculation reached a lower structure of the remaining atoms, by taking SiBr₃ off the surface with added Br (16 in the cell), in another structure of that surface. Getting there from this one may take several hops, which weren't calculated.", "energy_eV": {"r²SCAN+rVV10": 3.34, "RPBE": 0.87, "rev-vdW-DF2": 3.16, "HSE06": 2.77}}}, {"leaves_as": "SiBr₄(g)", "its_unpaired_electrons_in_r²SCAN+rVV10": 0, "energy_eV": {"r²SCAN+rVV10": 0.13, "RPBE": -1.9, "rev-vdW-DF2": 0.07, "HSE06": -0.97}, "methods_on_the_sign": "they disagree, though the two with dispersion agree", "bonds_cut": {"C–Si": 1, "Si–Br": 1}, "net_bonds_gained_by_the_rest": {"C–Si": 1}, "its_ligands": "It had 3 of its 4 ligands, and took 1 from other atoms.", "atoms_tried": 2, "largest_move_of_the_rest_Å": 2.51}, {"leaves_as": "CBr₄(g)", "its_unpaired_electrons_in_r²SCAN+rVV10": 0, "energy_eV": {"r²SCAN+rVV10": 5.76, "RPBE": 2.49, "rev-vdW-DF2": 4.89, "HSE06": 4.51}, "methods_on_the_sign": "they agree", "bonds_cut": {"C–Si": 1, "C–C": 1, "Si–Br": 5}, "net_bonds_gained_by_the_rest": {"C–Si": 2, "Si–Br": 1, "Si–Si": 1}, "its_ligands": "It had none of its 4 ligands, and took 4 from other atoms.", "atoms_tried": 6, "largest_move_of_the_rest_Å": 2.51}], "from_the_starting_surface": [{"leaves_as": "Si(g)", "its_unpaired_electrons_in_r²SCAN+rVV10": 2, "energy_eV": {"r²SCAN+rVV10": 7.31, "RPBE": 6.17, "rev-vdW-DF2": 6.78, "HSE06": 7.17}, "methods_on_the_sign": "they agree", "bonds_cut": {"C–Si": 3}, "net_bonds_gained_by_the_rest": {"C–C": 2, "C–Si": -2}, "atoms_tried": 3, "largest_move_of_the_rest_Å": 2.42, "with_the_rest_in_its_lowest_known_form": {"about": "Another calculation reached a lower structure of the remaining atoms, by taking SiS off the surface with added S (1 in the cell). Getting there from this one may take several hops, which weren't calculated.", "energy_eV": {"r²SCAN+rVV10": 7.08, "RPBE": 5.91, "rev-vdW-DF2": 6.54, "HSE06": 6.98}}}]}, "the_modified_layer": {"about": "All in r²SCAN+rVV10, as means over each group. For the surface's own atoms, two numbers are the values before and after the modification. Bonds are judged by distance. A back bond joins two of the starting surface's atoms, other than H and terminal groups, and counts as broken once it's 25% longer or another atom has gone into it. ICOHP (more negative for a stronger covalent bond, and not a bond energy) and the bond order ICOBI come from our DFT code's own, still provisional projection, and compare only between bonds of the same elements. Bader's charges are left out where their basins are in doubt. Löwdin's depend on the projection, and show only trends.", "added_atoms": [{"atoms": "12 Br, bonded to 1 Si", "height_over_those_Å": 1.41, "Bader_charge_e": -0.68, "Löwdin_charge_e": -0.14, "Br–Si": {"length_Å": 2.211, "range_Å": [2.17, 2.25], "ICOHP_eV": -6.7, "ICOBI": 0.91}}, {"atoms": "4 Br, bonded to 2 Si", "height_over_those_Å": 1.2, "Bader_charge_e": -0.72, "Löwdin_charge_e": 0.09, "Br–Si": {"length_Å": 2.333, "range_Å": [2.28, 2.4], "ICOHP_eV": -4.75, "ICOBI": 0.62}}], "lowest_and_highest_added_atom_over_the_starting_top_Å": [0.27, 5.18], "mean_distance_to_the_nearest_like_added_atom_Å": {"Br": 3.27}, "the_surface's_atoms": [{"atoms": "6 Si, bonded to 1 Br of the added atoms", "rise_Å": -0.01, "Bader_charge_e": [2.85, 2.82], "change_of_Löwdin_charge_e": -0.09, "back_bonds_an_atom": {"before": 3.7, "kept": 3.0, "broken": 0.7}, "kept_back_bonds": {"to": "C", "length_Å": [1.858, 1.857], "ICOHP_eV": [-7.5, -7.43], "ICOBI": [0.867, 0.864]}}, {"atoms": "4 Si, bonded to 2 Br of the added atoms", "rise_Å": 0.32, "Bader_charge_e": [2.74, 2.77], "change_of_Löwdin_charge_e": -0.14, "back_bonds_an_atom": {"before": 3.0, "kept": 2.0, "broken": 1.0}, "kept_back_bonds": {"to": "C", "length_Å": [1.802, 1.823], "ICOHP_eV": [-8.3, -7.58], "ICOBI": [1.01, 0.908]}}, {"atoms": "2 lifted Si, bonded to 3 Br of the added atoms", "rise_Å": 4.36, "Bader_charge_e": [2.76, 2.83], "change_of_Löwdin_charge_e": -0.23, "back_bonds_an_atom": {"before": 3.0, "kept": 1.0, "broken": 2.0}, "kept_back_bonds": {"to": "C", "length_Å": [1.764, 1.79], "ICOHP_eV": [-9.28, -8.16], "ICOBI": [1.121, 0.89]}}], "broken_back_bonds_in_the_cell": 12}, "levels_eV": {"about": "The edges are the highest filled and lowest empty levels on the mesh, from the vacuum over the top face. The whole slab's are often states of its untreated back, so the upper half's take only levels with a third or more of their weight above about the starting slab's middle, and can jump by 1 eV or more as a level crosses that share. They are a thin slab's, which may be surface states, and aren't the bulk's ionisation energy or electron affinity.", "edges": {"r²SCAN+rVV10": {"before": {"whole_slab": [-5.64, -4.63], "upper_half": [-5.64, -4.63]}, "after": {"whole_slab": [-5.89, -5.05], "upper_half": [-5.89, -4.06]}}, "HSE06": {"before": {"whole_slab": [-5.95, -4.39], "upper_half": [-5.95, -4.39]}, "after": {"whole_slab": [-6.28, -4.88], "upper_half": [-6.28, -3.88]}}}, "rise_of_the_vacuum_level_over_the_held_atoms'_potential": {"r²SCAN+rVV10": 0.58, "RPBE": 0.51, "rev-vdW-DF2": 0.43, "HSE06": 0.66}}, "other_structures": {"others_that_r²SCAN+rVV10_relaxed_to_within_0.01_to_0.2_eV_a_cell": 0, "some_with_other_sites_or_bonds (which needn't be the next lowest)": [{"r²SCAN+rVV10_energy_above_this_one_eV_a_cell": 1.47, "added_atoms": "11 Br bonded to 1 Si; 3 Br bonded to 2 Si; 2 Br bonded to 1 Si, with at least one of those over 0.6 Å above it. Broken bonds of the surface's own: 15. New ones: 7."}]}, "structure": {"about": "Relaxed in r²SCAN+rVV10, in Cartesian Å, and without its 64 deepest atoms.", "cell": [[10.652, 0.0, 0.0], [0.0, 10.068, 0.0], [0.0, 0.0, 29.0]], "added": ["Br 6.84 8.13 16.47", "Br 3.42 8.10 16.46", "Br 10.47 8.21 16.38", "Br 5.13 4.94 16.20", "Br 8.69 5.15 15.96", "Br 1.53 5.12 15.74", "Br 5.55 0.66 13.48", "Br 0.22 0.67 13.46", "Br 2.78 2.96 13.43", "Br 8.08 2.97 13.42", "Br 2.54 8.61 13.25", "Br 7.98 8.68 13.22", "Br 7.44 5.69 11.80", "Br 2.18 5.67 11.80", "Br 0.02 3.44 11.56", "Br 5.34 3.43 11.56"], "others": ["Si 5.14 7.06 15.57", "Si 10.41 6.32 15.25", "C 5.17 7.13 13.78", "C 10.37 6.72 13.51", "C 5.11 7.56 12.63", "C 10.38 7.40 12.50", "Si 5.17 0.02 11.36", "C 5.36 8.16 11.36", "Si 10.49 0.00 11.35", "Si 3.32 2.33 11.35", "Si 8.64 2.34 11.34", "Si 7.20 7.91 11.33", "Si 1.85 7.88 11.32", "C 0.02 8.14 11.31", "C 3.55 0.65 11.08", "C 8.88 0.66 11.06", "C 6.19 0.62 9.79", "C 0.86 0.61 9.79", "C 2.63 3.15 9.78", "C 7.96 3.16 9.78", "C 2.70 8.21 9.74", "Si 4.47 7.48 9.74", "C 8.02 8.22 9.74", "Si 9.78 7.49 9.71", "Si 2.67 0.03 9.69", "Si 7.99 0.03 9.68", "Si 0.92 2.47 9.63", "Si 6.24 2.48 9.62", "Si 2.82 5.01 9.60", "Si 8.13 5.01 9.60", "C 4.43 5.71 9.59", "C 9.74 5.71 9.59", "C 5.35 8.19 8.22", "Si 7.11 7.55 8.21", "Si 1.79 7.54 8.21", "Si 5.30 10.06 8.21", "C 1.77 5.65 8.20", "C 0.02 8.19 8.20", "Si 10.63 10.06 8.20", "C 7.09 5.65 8.20", "Si 10.65 5.05 8.20", "Si 3.55 2.48 8.19", "Si 5.32 5.06 8.19", "Si 8.88 2.49 8.19", "C 10.64 3.14 8.19", "C 5.31 3.14 8.18", "C 3.53 0.61 8.14", "C 8.86 0.61 8.13"]}, "run_times": ["r²SCAN+rVV10 relaxation of the starting surface in our DFT code, with other functionals' single points (112 atoms): 855 s on 16 vCPUs (Intel Xeon).", "r²SCAN+rVV10 relaxations of a gas in our DFT code, with other functionals' single points, 8 runs (1 to 5 atoms): 29 to 625 s each on 8 vCPUs (AMD EPYC, Intel Xeon).", "relaxations with the treatment undone, on the learned potential PET-MAD-S (1.6): 41 s on 16 vCPUs (AMD EPYC 9755).", "r²SCAN+rVV10 relaxations of the surfaces that products leave behind, in our DFT code, with other functionals' single points, 2 runs (111 to 124 atoms): 4,092 to 6,423 s each on 16 vCPUs (AMD EPYC 9755, Intel Xeon).", "HSE06 single points in our DFT code, from r²SCAN+rVV10's states, 2 runs (112 to 124 atoms): 55 to 147 s each on one H100.", "basin hopping on the learned potentials PET-MAD-XS and PET-MAD-S (1.6), 7 runs (128 atoms): 2,939 to 5,647 s each on 16 vCPUs (AMD EPYC, Intel Xeon).", "random changes to structures, with no calculation: 8 s on 4 vCPUs (Intel Xeon).", "relaxations with a learned potential, and not DFT, 4 runs (128 atoms): 3 to 13 s each on one shared H100.", "r²SCAN+rVV10 relaxations of a coverage's candidates in our DFT code, with other functionals' single points, 4 runs (128 atoms): 1,843 to 4,420 s each on 16 vCPUs (AMD EPYC, AMD EPYC 9755, Intel Xeon 6975P-C)."]}